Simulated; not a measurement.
{"subject": "A step of wet etching: the Si–O bond of Si(OH)₂–O in the ring Si(OH)₂O(SiH₂O)₃, attacked in water by H₂F₃⁻, with 3 further water molecules", "context": "The cluster is a free molecule that stands for one site of SiO₂, with no lattice to hold it. The etchant is met in concentrated HF. Clusters and etchants are crossed systematically, so this needn't be a workable etch, and one step's rate isn't a film's etch rate.", "cluster_smiles": "O[Si:1]1(O)O[SiH2]O[SiH2]O[SiH2][O:2]1", "etchant_smiles": "[F-:3].F.F", "numbered_atoms": "1 is the centre, 2 leaves it, and 3 or an atom like it attacks. Protons on N, O, S and halogens are free to move, so the names are of the starting forms.", "total_charge": -1, "method": {"search": "A learned potential (OrbMol-v2), with a correction for the solvent that we fitted to DFT, searched at random for the complexes, intermediates and saddles, with protons passing directly or by way of the other molecules. It kept only paths on which the named etchant breaks the named bond, though a water may bind the centre too, and which leave the cluster's other bonds whole. So an attack by another of the molecules, on another bond or on a capping group may be faster. Most of that search ran on a quicker network that we taught to copy the potential, which then refined the lowest. All structures are closed shells, so no path by way of radicals, or of the solid's own electrons and holes, was searched.", "structures_and_vibrations": "B3LYP-D4 in PySCF, in a C-PCM continuum of water with SMD's radii (but at least 2 Å for metals), then converged the lowest candidates, followed each saddle downhill to both its ends by relaxations in short steps, and gave the vibrations, by differences of its forces. Its basis is def2-SVP on H to F, and def2-TZVP on heavier atoms without the main groups' f functions, with diffuse functions on N, chalcogens and halogens. Every structure, vibration and energy here is from DFT or beyond. ", "energies": "Final energies are single points by PySCF, in the def2-TZVPD basis with density fitting, in SMD's continuum of water at 25 °C, with SMD18's radii for Br and I and at least 2 Å for each metal. Elements past Kr have def2's scalar-relativistic core potentials, and there is no other relativity, no spin–orbit coupling and no counterpoise correction. The second continuum is C-PCM, with 1.2 times the van der Waals radii (1.32 Å for H, and at least 2.4 Å for metals) and no surface tensions. The values in a vacuum are on the same structures. There most ions with two or more negative charges don't bind their last electrons, which only the basis holds in. CCSD(T) is a composite estimate of its basis limit in a vacuum, with ωB97M-V's solvation energy added: Hartree–Fock in quadruple zeta, MP2's correlation extrapolated from triple and quadruple zeta (both by PySCF), and Psi4's DLPNO-CCSD(T) less its local MP2 in triple zeta, with its normal cut-offs, but for a tight one on pairs and looser ones on triples. The bases are jun-cc-pV(n+d)Z for H, B to F and Al to Cl, cc-pwCVnZ for the d block, and aug-cc-pwCVnZ less its highest diffuse shell for the heavier p block, with core potentials from Cu on. The d block's outer cores and the heavier p block's d shells are correlated, and other cores are frozen. On 14 small reactions of ours, the local approximation was 0.014 eV (0.6% of their mean size) from canonical CCSD(T) on average, and at most 0.04 eV (3%), and bound every complex a little too weakly.", "charges_and_bond_orders": "Charges, Wiberg's bond orders (both in intrinsic atomic orbitals) and frontier levels are ωB97M-V's in SMD. Atoms are numbered by their lines in that point's own structure, and angles are in degrees.", "free_energies": "A free energy adds to each method's energy the zero-point and thermal terms of a rigid rotor and harmonic oscillator, with Grimme's free-rotor entropy for soft modes, at 1 mol/L. Each state is the lowest arrangement that was found for it, with no symmetry number or entropy of conformers, so values are for one bond. Changes of conformer and of hydrogen bonds, the moves of protons away from an intermediate's centre or within the reactants' and products' complexes, and a metal's uptake of water are all taken to be fast.", "barriers_and_rates": "The barrier is the largest rise in free energy along the path, from the separate reactants, their complex, or any intermediate that is reached before that rise's top. B3LYP-D4, with estimated thermal terms, judges which minima off the path are so reached. But where such a minimum seemed deep enough to raise the barrier, and its way in lay within about 30 kJ/mol of that top, ωB97M-V at 25 °C settles it for all methods. Every method's barrier is along the path that is lowest by ωB97M-V, which needn't be its own lowest. Rates are Eyring's, with no tunnelling or recrossing. The continuum is that of pure water at 25 °C at every temperature, which is a rough stand-in for a hot or concentrated bath, and its own entropy is counted in the energy. Bringing molecules together costs a gas's entropy here, so a barrier from the separate reactants probably grows too fast with temperature, by roughly 15 kJ/mol in 100 K, and these rates give no reliable activation energy."}, "known_errors": "These calculations missed their check against measurements, in every method. On 31 measured rates of molecules in water, ωB97M-V's barriers are 13 kJ/mol (17%) off on average, which is over a hundredfold in rate. It orders 49 of 53 clearly different pairs of molecules' rates rightly, but its differences are about as far off as the measured ones are large. Against 19 etch rates of Si, Ge and their compounds, each taken as one site's barrier, it's 27 kJ/mol (30%) off, and orders only 16 of 21 clear pairs rightly, so it doesn't predict selectivities. Its 22 activation energies are 30 kJ/mol (51%) too low on average. No molecule tested an oxidation, fluoride's attack on Si, or any bond of Si or Ge but Si–O, and nothing tested HfO₂, ZrO₂, a low-k film or any III–V compound but AlN. For Si–O bonds, ωB97M-V's barriers are 13 kJ/mol (19%) too high on average for four methylsiloxanes with H₃O⁺ and OH⁻, but 30 (30%) too low against six etch rates of silica. In our own tests, three new searches in place of the one, with an earlier and less thorough way of following them up, moved 102 barriers by 4 kJ/mol (6%) on average, 13 of them by over 10, and by at most 26. Converging and vibrating the structures again in a triple-zeta basis on every atom moved 21 smaller cases' barriers by 1.2 kJ/mol (1.4%) on average, and by at most 4. The forces leave out the grid's response. Adding it, on a finer grid, moved 34 structures' free energies by 0.3 kJ/mol on average (0.4% of a typical barrier), and by at most 3.", "separate_reactants": {"about": "The zero of every level is the cluster alone at 1 mol/L, and the etchant together with its waters at 1 mol/L, each in the continuum.", "cluster": {"centre": "Si2", "centre's_charge": 1.97, "centre's_neighbours": [{"atoms": "Si2–O10", "group": "O(Si), which leaves", "length_ang": 1.622, "bond_order": 0.71, "charge": -1.02, "hydrogen_bonds_accepted": 0}, {"atoms": "Si2–O1", "group": "OH", "length_ang": 1.634, "bond_order": 0.75, "charge": -0.91, "hydrogen_bonds_accepted": 0, "angle_from_the_leaving_atom": 105}, {"atoms": "Si2–O3", "group": "OH", "length_ang": 1.631, "bond_order": 0.76, "charge": -0.91, "hydrogen_bonds_accepted": 0, "angle_from_the_leaving_atom": 111}, {"atoms": "Si2–O4", "group": "O(Si)", "length_ang": 1.618, "bond_order": 0.72, "charge": -1.02, "hydrogen_bonds_accepted": 0, "angle_from_the_leaving_atom": 111}], "highest_filled_eV": -10.744, "lowest_empty_eV": 0.69, "imaginary_modes_counted_as_real_per_cm": ["8i"]}, "etchant_with_its_waters": {"molecules": "HF₂⁻ + HF + 3 H₂O", "highest_filled_eV": -11.493}}, "mechanism": "associative: the centre takes a new group, and the bond breaks afterwards", "lowest_path_found": [{"point": "the reactants' complex", "molecules": "Si₄H₈O₆ + HF₂⁻ + F⁻ + H₃O⁺ + 2 H₂O", "free_energy_at_25_C_kJ_per_mol": {"ωB97M-V": 17.3, "PBE0-D3(BJ)": 12.5, "r²SCAN-D4": 3.2, "LC-ωPBE-D3(BJ)": 19.8, "ωB97M-V in C-PCM": 23.8}, "energy_without_thermal_terms_by_ωB97M-V_kJ_per_mol": -54.3, "centre": "Si2", "centre's_charge": 1.93, "centre's_neighbours": [{"atoms": "Si2–O10", "group": "O(Si), which leaves", "length_ang": 1.628, "bond_order": 0.71, "charge": -1.02, "hydrogen_bonds_accepted": 0}, {"atoms": "Si2–O1", "group": "OH", "length_ang": 1.637, "bond_order": 0.74, "charge": -0.91, "hydrogen_bonds_accepted": 1, "angle_from_the_leaving_atom": 105}, {"atoms": "Si2–O3", "group": "OH", "length_ang": 1.618, "bond_order": 0.81, "charge": -0.94, "hydrogen_bonds_accepted": 0, "angle_from_the_leaving_atom": 111}, {"atoms": "Si2–O4", "group": "O(Si)", "length_ang": 1.63, "bond_order": 0.71, "charge": -1.01, "hydrogen_bonds_accepted": 0, "angle_from_the_leaving_atom": 109}]}, {"point": "saddle 1", "what": "Between the two ends of its descents, Si2–F11 forms and H25 moves from O14 to F12.", "unstable_mode_per_cm": "147i", "that_mode_mostly_changes": ["Si2–F11"], "free_energy_at_25_C_kJ_per_mol": {"ωB97M-V": 36.9, "PBE0-D3(BJ)": 47.2, "r²SCAN-D4": 31.1, "LC-ωPBE-D3(BJ)": 47.5, "ωB97M-V in C-PCM": 49.0}, "energy_without_thermal_terms_by_ωB97M-V_kJ_per_mol": -41.0, "centre": "Si2", "centre's_charge": 1.91, "centre's_neighbours": [{"atoms": "Si2–O10", "group": "O(Si), which leaves", "length_ang": 1.647, "bond_order": 0.7, "charge": -1.01, "hydrogen_bonds_accepted": 0}, {"atoms": "Si2–O1", "group": "OH", "length_ang": 1.661, "bond_order": 0.7, "charge": -0.87, "hydrogen_bonds_accepted": 1, "angle_from_the_leaving_atom": 122}, {"atoms": "Si2–O3", "group": "OH", "length_ang": 1.678, "bond_order": 0.67, "charge": -0.94, "hydrogen_bonds_accepted": 0, "angle_from_the_leaving_atom": 100}, {"atoms": "Si2–O4", "group": "O(Si)", "length_ang": 1.647, "bond_order": 0.69, "charge": -1.01, "hydrogen_bonds_accepted": 0, "angle_from_the_leaving_atom": 115}, {"atoms": "Si2–F11", "group": "F", "length_ang": 2.146, "bond_order": 0.23, "charge": -0.64, "hydrogen_bonds_accepted": 1, "angle_from_the_leaving_atom": 82}], "other_changing_bonds": [{"atoms": "F12–H25", "length_ang": 1.065, "bond_order": 0.49}, {"atoms": "O14–H25", "length_ang": 1.311, "bond_order": 0.34}]}, {"point": "intermediate 1", "what": "an adduct", "molecules": "Si₄H₈O₆F⁻ + 2 HF + 3 H₂O", "free_energy_at_25_C_kJ_per_mol": {"ωB97M-V": 33.4, "PBE0-D3(BJ)": 38.5, "r²SCAN-D4": 26.7, "LC-ωPBE-D3(BJ)": 39.9, "ωB97M-V in C-PCM": 39.2}, "energy_without_thermal_terms_by_ωB97M-V_kJ_per_mol": -46.0, "centre": "Si2", "centre's_charge": 1.91, "centre's_neighbours": [{"atoms": "Si2–O10", "group": "O(Si), which leaves", "length_ang": 1.792, "bond_order": 0.5, "charge": -1.01, "hydrogen_bonds_accepted": 1}, {"atoms": "Si2–O1", "group": "OH", "length_ang": 1.673, "bond_order": 0.72, "charge": -0.91, "hydrogen_bonds_accepted": 0, "angle_from_the_leaving_atom": 90}, {"atoms": "Si2–O3", "group": "OH", "length_ang": 1.699, "bond_order": 0.63, "charge": -0.83, "hydrogen_bonds_accepted": 1, "angle_from_the_leaving_atom": 90}, {"atoms": "Si2–O4", "group": "O(Si)", "length_ang": 1.67, "bond_order": 0.64, "charge": -1.01, "hydrogen_bonds_accepted": 0, "angle_from_the_leaving_atom": 91}, {"atoms": "Si2–F11", "group": "F", "length_ang": 1.707, "bond_order": 0.5, "charge": -0.65, "hydrogen_bonds_accepted": 0, "angle_from_the_leaving_atom": 176}]}, {"point": "saddle 2", "what": "Between the two ends of its descents, Si2–O10 breaks and H28 moves from O14 to O10.", "unstable_mode_per_cm": "548i", "that_mode_mostly_changes": ["O14–H28", "O10–H28"], "free_energy_at_25_C_kJ_per_mol": {"ωB97M-V": 38.6, "PBE0-D3(BJ)": 43.4, "r²SCAN-D4": 27.2, "LC-ωPBE-D3(BJ)": 46.7, "ωB97M-V in C-PCM": 49.4}, "energy_without_thermal_terms_by_ωB97M-V_kJ_per_mol": -38.8, "centre": "Si2", "centre's_charge": 1.92, "centre's_neighbours": [{"atoms": "Si2–O10", "group": "OH(Si), which leaves", "length_ang": 1.96, "bond_order": 0.36, "charge": -0.92, "hydrogen_bonds_accepted": 0}, {"atoms": "Si2–O1", "group": "OH", "length_ang": 1.655, "bond_order": 0.73, "charge": -0.89, "hydrogen_bonds_accepted": 1, "angle_from_the_leaving_atom": 88}, {"atoms": "Si2–O3", "group": "OH", "length_ang": 1.67, "bond_order": 0.7, "charge": -0.89, "hydrogen_bonds_accepted": 1, "angle_from_the_leaving_atom": 87}, {"atoms": "Si2–O4", "group": "O(Si)", "length_ang": 1.653, "bond_order": 0.66, "charge": -1.01, "hydrogen_bonds_accepted": 0, "angle_from_the_leaving_atom": 88}, {"atoms": "Si2–F11", "group": "F", "length_ang": 1.678, "bond_order": 0.53, "charge": -0.64, "hydrogen_bonds_accepted": 0, "angle_from_the_leaving_atom": 176}], "other_changing_bonds": [{"atoms": "O10–H28", "length_ang": 1.18, "bond_order": 0.44}, {"atoms": "O14–H28", "length_ang": 1.244, "bond_order": 0.39}]}, {"point": "the products' complex", "molecules": "Si₄H₉O₆F + HF₂⁻ + 3 H₂O", "free_energy_at_25_C_kJ_per_mol": {"ωB97M-V": 4.9, "PBE0-D3(BJ)": 2.9, "r²SCAN-D4": -6.0, "LC-ωPBE-D3(BJ)": 13.8, "ωB97M-V in C-PCM": 8.4}, "energy_without_thermal_terms_by_ωB97M-V_kJ_per_mol": -68.8, "centre": "Si2", "centre's_charge": 1.99, "centre's_neighbours": [{"atoms": "Si2–O10", "group": "OH(Si), which leaves", "length_ang": 3.975, "bond_order": 0, "charge": -0.91, "hydrogen_bonds_accepted": 1}, {"atoms": "Si2–O1", "group": "OH", "length_ang": 1.609, "bond_order": 0.82, "charge": -0.94, "hydrogen_bonds_accepted": 0}, {"atoms": "Si2–O3", "group": "OH", "length_ang": 1.622, "bond_order": 0.77, "charge": -0.92, "hydrogen_bonds_accepted": 1}, {"atoms": "Si2–O4", "group": "O(Si)", "length_ang": 1.618, "bond_order": 0.72, "charge": -1.02, "hydrogen_bonds_accepted": 0}, {"atoms": "Si2–F11", "group": "F", "length_ang": 1.614, "bond_order": 0.61, "charge": -0.59, "hydrogen_bonds_accepted": 0}], "imaginary_modes_counted_as_real_per_cm": ["6i"]}], "barrier": {"at_25_C_kJ_per_mol": {"ωB97M-V": 38.6, "PBE0-D3(BJ)": 47.2, "r²SCAN-D4": 31.1, "LC-ωPBE-D3(BJ)": 47.5, "ωB97M-V in C-PCM": 49.4}, "range_over_the_methods_kJ_per_mol": 18.3, "that_range_as_percent_of_ωB97M-V's_barrier": 47, "by_ωB97M-V_it_runs": "from the separate reactants to saddle 2", "its_parts_by_ωB97M-V_kJ_per_mol": {"energy_in_a_vacuum": -98.4, "the_continuum": 59.6, "zero_point_energy": 13.3, "thermal_enthalpy": -5.0, "minus_T_times_entropy": 69.1}, "the_same_rise_by_the_structures'_B3LYP-D4_kJ_per_mol": 55.5}, "rates": [{"celsius": 25, "barrier_by_ωB97M-V_kJ_per_mol": 38.6, "log10_of_the_rate_per_second_with_1_mol_per_L_of_etchant": {"ωB97M-V": 6.0, "PBE0-D3(BJ)": 4.5, "r²SCAN-D4": 7.3, "LC-ωPBE-D3(BJ)": 4.5, "ωB97M-V in C-PCM": 4.1}, "log10_of_the_dilute_rate_constant_from_the_separate_reactants_by_ωB97M-V_L_per_mol_s": 6.0}, {"celsius": 80, "barrier_by_ωB97M-V_kJ_per_mol": 51.0, "log10_of_the_rate_per_second_with_1_mol_per_L_of_etchant": {"ωB97M-V": 5.3, "PBE0-D3(BJ)": 4.1, "r²SCAN-D4": 6.4, "LC-ωPBE-D3(BJ)": 4.0, "ωB97M-V in C-PCM": 3.7}}], "net_reaction": {"about": "That bond's reaction with the neutral reagent, between separate molecules in the continuum with no explicit water, each at 1 mol/L but for water, which is pure. Against eight measured equilibria, ωB97M-V's net reactions are 28 kJ/mol (109%) too favourable for the four in which HF replaces a borate's OH, and 6 (47%) off on average for the rest. Against the NBS tables (Wagman et al., J. Phys. Chem. Ref. Data 11, Suppl. 2, 1982), ωB97M-V in SMD hydrates a lone HF 14 kJ/mol (43%) too weakly, and a water 4 kJ/mol (16%) too strongly, which by itself makes the side with HF too high.", "smiles": "F + O[Si]1(O)O[SiH2]O[SiH2]O[SiH2]O1 >> O[SiH2]O[SiH2]O[SiH2]O[Si](O)(O)F", "free_energy_at_25_C_kJ_per_mol": {"ωB97M-V": -5.7, "PBE0-D3(BJ)": -5.5, "r²SCAN-D4": -10.5, "LC-ωPBE-D3(BJ)": -3.1, "CCSD(T)": -1.9, "ωB97M-V in C-PCM": -3.5}, "energy_without_thermal_terms_by_ωB97M-V_kJ_per_mol": -48.8}, "other_saddles_or_held_points": {"about": "These are the structures' own B3LYP-D4 energies, with no thermal terms, above the reactants' complex. None is on the paths above.", "list": [{"between": ["intermediate 1", "an adduct"], "is_a_saddle": true, "energy_kJ_per_mol": 36.3, "changing_bonds_ang": ["O–H 1.37", "F–H 1.29", "F–H 1.46", "F–H 1.30", "O–H 1.09", "O–H 1.09", "O–H 1.03", "O–H 1.09"]}, {"between": ["intermediate 1", "an adduct"], "is_a_saddle": true, "energy_kJ_per_mol": 41.1, "changing_bonds_ang": ["O–H 1.15", "O–H 1.27"]}, {"between": ["the products' complex", "an adduct"], "is_a_saddle": true, "energy_kJ_per_mol": 42.0, "changing_bonds_ang": ["Si–O 2.21"]}, {"between": ["the reactants' complex", "an adduct"], "is_a_saddle": true, "energy_kJ_per_mol": 52.7, "changing_bonds_ang": ["Si–F 2.35", "O–H 1.55", "F–H 1.25", "F–H 1.05", "O–H 1.02"]}]}, "starts_in_the_search": 9463, "series": ["Si(OH)₂ in a ring of O and SiH₂, in which what changes is the ring's size", "Si(OH)₂–O in the ring Si(OH)₂O(SiH₂O)₃ with each etchant"], "structures_ang": {"the separate cluster": ["O -2.211 0.746 1.467", "Si -0.635 1.121 1.252", "O -0.137 2.342 2.213", "O -0.339 1.629 -0.256", "Si 0.154 1.433 -1.803", "O 0.907 -0.010 -1.973", "Si 0.904 -1.643 -1.851", "O 0.409 -2.089 -0.355", "Si 0.445 -1.830 1.262", "O 0.181 -0.243 1.573", "H -2.886 1.430 1.338", "H -0.275 2.275 3.170", "H -1.032 1.480 -2.681", "H 1.126 2.494 -2.123", "H -0.047 -2.215 -2.824", "H 2.286 -2.110 -2.078", "H 1.777 -2.171 1.799", "H -0.627 -2.641 1.869"], "the reactants' complex": ["O 1.133 -0.498 0.282", "Si 0.066 0.619 0.823", "O 0.370 2.120 0.302", "O 0.086 0.697 2.451", "Si -0.314 -0.060 3.846", "O -1.212 -1.391 3.521", "Si -2.606 -2.079 3.004", "O -2.729 -1.960 1.378", "Si -2.385 -1.158 -0.011", "O -1.394 0.100 0.324", "F 3.663 0.111 0.503", "F 0.280 2.500 -2.230", "F 4.084 1.390 -1.347", "O 0.925 -1.042 -2.457", "O 2.164 1.166 -2.952", "O -1.335 0.475 -2.951", "H 2.101 -0.309 0.395", "H 0.040 -0.654 -2.668", "H 0.918 -0.502 4.526", "H -1.097 0.879 4.675", "H -3.751 -1.384 3.629", "H -2.567 -3.510 3.359", "H -1.726 -2.104 -0.930", "H -3.639 -0.618 -0.567", "H 3.881 0.732 -0.382", "H -0.828 1.289 -2.713", "H 0.977 -1.001 -1.476", "H 1.773 0.230 -2.802", "H 2.945 1.274 -2.308", "H 1.380 1.812 -2.649", "H -1.540 0.577 -3.893", "H 0.334 2.299 -0.685"], "saddle 1": ["O 0.193 -0.344 1.681", "Si 1.213 -1.149 0.645", "O 2.378 -1.419 1.821", "O 0.809 -2.689 0.224", "Si -0.317 -3.407 -0.727", "O -0.109 -3.062 -2.319", "Si 0.055 -1.814 -3.369", "O 1.388 -0.919 -3.032", "Si 1.960 0.219 -1.995", "O 2.125 -0.345 -0.466", "F -0.357 -0.666 -0.736", "F -3.086 1.592 1.121", "F 0.430 3.283 0.325", "O -1.493 1.630 -0.642", "O 0.551 2.244 2.460", "O -1.951 2.655 3.346", "H -0.676 -0.165 1.292", "H 3.221 -1.764 1.495", "H -0.088 -4.861 -0.596", "H -1.688 -3.068 -0.298", "H 0.288 -2.422 -4.695", "H -1.157 -0.972 -3.392", "H 3.325 0.545 -2.458", "H 1.103 1.418 -2.039", "H -2.368 1.599 0.334", "H -2.432 2.252 2.588", "H -0.777 2.254 -0.377", "H -1.053 0.732 -0.724", "H 0.540 1.275 2.258", "H -0.340 2.415 2.876", "H 0.506 2.835 1.285", "H -2.194 2.117 4.116"], "intermediate 1": ["O -1.774 0.003 -2.216", "Si -0.732 0.800 -1.179", "O 0.919 0.418 -1.061", "O -1.278 2.070 -0.241", "Si -0.831 3.491 0.405", "O -0.115 3.216 1.862", "Si 0.179 2.093 3.016", "O -0.255 0.600 2.484", "Si -1.478 -0.193 1.687", "O -1.109 -0.378 0.118", "F -0.329 1.843 -2.469", "F 2.170 -0.296 -2.968", "F 1.371 -3.422 0.864", "O -0.385 -2.873 -0.634", "O 1.991 -0.774 1.108", "O 0.629 -2.589 -3.118", "H -2.239 -0.729 -1.788", "H 1.232 -0.097 -0.269", "H 0.149 4.200 -0.443", "H -2.043 4.306 0.629", "H 1.627 2.057 3.295", "H -0.604 2.437 4.221", "H -1.574 -1.538 2.290", "H -2.729 0.571 1.895", "H 1.648 0.056 -2.148", "H 0.582 -3.198 0.181", "H -0.008 -2.775 -1.552", "H -0.684 -1.963 -0.363", "H 1.831 -1.743 1.111", "H 1.439 -0.423 1.828", "H 1.239 -1.822 -3.142", "H 1.162 -3.348 -3.401"], "saddle 2": ["O -1.039 0.050 -1.763", "Si 0.259 0.806 -1.068", "O 1.768 0.111 -0.891", "O -0.023 2.249 -0.314", "Si 0.672 3.663 0.104", "O 1.329 3.499 1.603", "Si 1.352 2.467 2.879", "O 0.048 1.479 2.827", "Si -0.982 0.567 1.933", "O -0.214 -0.075 0.618", "F 0.719 1.471 -2.538", "F -3.039 -1.162 -0.348", "F -2.088 -3.261 -0.471", "O 0.144 -2.472 0.586", "O -0.765 -2.593 -2.815", "O 1.722 -2.711 -1.592", "H -1.710 -0.338 -1.161", "H 1.947 -0.237 -0.006", "H 1.757 4.025 -0.830", "H -0.377 4.700 0.154", "H 2.584 1.654 2.813", "H 1.286 3.258 4.122", "H -1.417 -0.567 2.772", "H -2.118 1.407 1.514", "H -2.640 -2.141 -0.392", "H 0.812 -2.640 -0.138", "H -0.708 -2.862 0.237", "H -0.040 -1.242 0.613", "H -0.824 -1.629 -2.654", "H -1.271 -2.968 -2.061", "H 1.948 -1.760 -1.583", "H 0.906 -2.751 -2.148"], "the products' complex": ["O -1.468 1.078 -2.160", "Si -1.506 -0.480 -1.760", "O -0.060 -1.213 -1.741", "O -2.234 -0.756 -0.340", "Si -2.723 -1.838 0.789", "O -1.604 -1.944 1.978", "Si -1.103 -1.345 3.421", "O -1.011 0.286 3.354", "Si -0.193 1.596 2.787", "O 0.331 1.343 1.258", "F -2.436 -1.175 -2.882", "F 2.754 1.527 -2.197", "F 3.772 0.308 -0.523", "O 1.537 -0.857 0.538", "O 1.720 -0.506 -3.522", "O 0.472 2.540 -1.210", "H -0.717 1.663 -1.815", "H 0.608 -0.972 -2.459", "H -3.999 -1.350 1.349", "H -2.851 -3.171 0.169", "H -2.090 -1.691 4.463", "H 0.226 -1.923 3.697", "H -1.118 2.746 2.750", "H 0.941 1.845 3.708", "H 3.322 0.882 -1.291", "H 2.391 -0.532 0.178", "H 1.000 -1.085 -0.253", "H 0.820 0.491 1.020", "H 1.321 -0.202 -4.352", "H 2.119 0.302 -3.108", "H 1.324 2.202 -1.575", "H 0.456 2.231 -0.275"]}, "run_times": ["search by a learned potential (OrbMol-v2) plus a model of solvation (32 atoms): 852 s on 32 vCPUs (AMD EPYC).", "convergence of saddles, with the descents to their ends, by B3LYP-D4 in C-PCM water, in PySCF, 6 runs (32 atoms): 933 to 1,708 s each on 16 vCPUs (AMD EPYC, Intel Xeon).", "relaxation of the lowest candidates by B3LYP-D4 in C-PCM water, in PySCF, 5 runs (32 atoms): 122 to 1,311 s each on 16 vCPUs (AMD EPYC, Intel Xeon).", "vibrations by B3LYP-D4 in C-PCM water, in PySCF, 5 runs (32 atoms): 1,212 to 2,098 s each on 32 vCPUs (AMD EPYC, Intel Xeon).", "def2-TZVPD single points in PySCF, in four functionals in SMD water, and in ωB97M-V also in C-PCM and a vacuum, 10 runs (32 atoms): 1,198 to 2,430 s each on 8 vCPUs (AMD EPYC, Intel Xeon).", "search by a learned potential (OrbMol-v2) plus a model of solvation, 3 runs (14 to 20 atoms): 283 to 416 s each on 16 vCPUs (AMD EPYC).", "relaxation of the lowest candidates by B3LYP-D4 in C-PCM water, in PySCF, 2 runs (18 to 20 atoms): 297 to 342 s each on 8 vCPUs (AMD EPYC).", "vibrations by B3LYP-D4 in C-PCM water, in PySCF, 2 runs (18 to 20 atoms): 242 to 442 s each on 16 vCPUs (AMD EPYC).", "relaxation of the lowest candidates by B3LYP-D4 in C-PCM water, in PySCF, 2 runs (2 to 14 atoms): 12 to 109 s each on 4 vCPUs (AMD EPYC).", "vibrations by B3LYP-D4 in C-PCM water, in PySCF, 2 runs (2 to 14 atoms): 7 to 177 s each on 4 vCPUs (AMD EPYC).", "search by a learned potential (OrbMol-v2) plus a model of solvation (2 atoms): 11 s on 4 vCPUs (AMD EPYC).", "def2-TZVPD single points in PySCF, in four functionals in SMD water, and in ωB97M-V also in C-PCM and a vacuum, 4 runs (2 to 20 atoms): 11 to 614 s each on 4 vCPUs (AMD EPYC, Intel Xeon)."]}